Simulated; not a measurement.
{"formula": "Ag(NO3)2", "space_group": "P2_1/c", "property": "lattice thermal conductivity", "of": {"temperature_K": 300}, "method": {"name": "the phonons' Boltzmann equation with three-phonon, four-phonon and isotope scattering but none by spins, and wave-like tunnelling between branches, on forces from r²SCAN+rVV10", "program": "The DFT code, phono3py 4.13 and FourPhonon 1.3, with our own scripts for the force constants", "known_error": "In our tests near 300 K, some in PBEsol, crystals that were too anharmonic for this method or had imaginary modes came out at 0.3 to 4 times the measured value."}, "notes": ["The crystal is taken as perfectly ordered, and any mixing of its elements on one kind of site, as in a solid solution, would usually lower the conductivity, and greatly if their masses differ widely.", "The forces are those of the ferromagnetic state that was calculated, at 0 K. Heat that the spins carry is left out, and so is their scattering of phonons. That scattering would lower the lattice's part, above all where the spins are disordered. In our test at 300 K, MnF₂, MnO and MnTe, and NiO and Fe₂O₃ with a U, came out at 0.7 to 1.4 times their measured conductivities, but Cr₂O₃ at 3.4 times.", "An element's sites are numbered in the order in which the structure lists them.", "Wavevectors q are in the reciprocal axes of the conventional cell.", "The remaining notes are on the crystal's structure and ground state.", "Without a U, the gap in r²SCAN+rVV10 of a compound with moments on an open d shell can be several times too narrow.", "r²SCAN+rVV10 can choose the wrong magnetic order, or give one to a crystal that really has none."], "caution": "Some of these results are doubtful; see the notes after them.", "structure": {"cell": {"a": 4.392, "b": 6.336, "c": 8.26, "beta": 108.83}, "sites": [["Ag", "2a", 0, 0, 0], ["N", "4e", 0.3088, 0.1845, 0.3295], ["O", "4e", 0.0336, 0.2069, 0.2173], ["O", "4e", 0.3751, 0.198, 0.9608], ["O", "4e", 0.5053, 0.058, 0.3141]], "relaxed_in": "r²SCAN+rVV10", "starting_structure": "a guess, made by putting other elements into another crystal's structure, and relaxing or resizing it with learned potentials"}, "values": {"conductivity_W_per_m_K": null}, "ground_state": {"method": "r²SCAN+rVV10", "program": "dft", "energy_above_hull_meV_per_atom": 0, "magnetic_order": "ferromagnetic", "kind_of_order_is_decided_in_this_method": false}, "notes_on_the_results": {"notes": ["The conductivity isn't settled, since the calculation gives its phonons a mean width of 11.8% of their frequencies, which is too wide for the method, whose limit is 8%. That width may be the method's error, since the crystal has stiff bonds, with phonons up to 1505 cm⁻¹, and where such bonds swing, as in a molecular ion, this method can overstate four-phonon scattering. Without four-phonon scattering, whose calculated rates are unsure once they are so high, the mean width would be 2.9%. The fitted force constants give no imaginary phonon.", "Much of the heat would pass by tunnelling between modes, which this method overestimates in a crystal of weakly bound layers, chains or molecules. The solution itself came to 1.04 W/(m K), as a mean over directions. That and the figures below may be far off, and count as no values. In our tests, crystals that were too anharmonic mostly came out at 0.4 to 0.9 times their measured conductivities, but CuI at 4 times. The force constants were fitted to the forces in 78 randomly displaced supercells, without the long-range forces of Born charges, which couldn't be calculated.", "By direction, the solution came to 0.69 W/(m K) along a, 1.03 along b and 1.41 along c, and its principal values are 0.67, 1.03 and 1.44. The lowest lies 9° from a. The lowest isn't settled, since much of it is tunnelling between modes, which this method overestimates across weakly bound layers or chains.", "The heat capacity is 2.16 MJ/(m³ K). In displacements as large as classical thermal motion's, the cubic forces are 13% of the harmonic ones. The strongest bonds set that figure, which says little of a loosely held atom. Over all the modes, most of which carry little heat, the phonons' widths are on average 11.8% of their frequencies, and would be 2.9% without four-phonon scattering. Four-phonon collisions make 46% of the scattering of those that carry the heat.", "Half of the heat is carried by phonons below 40 cm⁻¹, and nine tenths below 264, in a spectrum that reaches 1505 and whose widest gap runs from 325 to 720. Half is carried by free paths of over 5.5 nm, in modes that hold 1.2% of the heat capacity. Half is carried by phonons that are faster than 1.9 km/s, and half by those that live longer than 2.4 ps. These medians follow whichever modes still carry the heat, so more scattering can raise them.", "By frequency, in steps of 50 cm⁻¹ from zero, the shares of the heat are 60, 20, 3, 2, 2 and 10%, with 3% above 300. By branch, counted from the lowest at each wavevector, the first 6 carry 20, 26, 16, 9, 5 and 2%, and the other 48 together 21%.", "These are the 8 modes with the largest shares of the heat on this mesh of 385 wavevectors, each with its number of equivalent wavevectors, its frequency, speed and lifetime, and their joint share: branch 2 at q = (0, 1/7, 0), ×2, 21 cm⁻¹, 2.8 km/s, 15 ps, 3.1%; branch 2 at q = (0, 0, 1/5), ×2, 25 cm⁻¹, 2.8 km/s, 12 ps, 2.6%; branch 3 at q = (0, 1/7, 0), ×2, 24 cm⁻¹, 3.1 km/s, 9.3 ps, 2.3%; branch 2 at q = (1/11, 0, 0), ×2, 14 cm⁻¹, 1.9 km/s, 26 ps, 2.3%; branch 3 at q = (0, 0, 1/5), ×2, 33 cm⁻¹, 3.7 km/s, 5.8 ps, 2.2%; branch 2 at q = (1/11, 1/7, 0), ×4, 24 cm⁻¹, 2.3 km/s, 8.4 ps, 2.0%; branch 2 at q = (1/11, 0, −1/5), ×2, 20 cm⁻¹, 2.8 km/s, 9.2 ps, 2.0%; branch 1 at q = (1/11, 0, 0), ×2, 12 cm⁻¹, 2.1 km/s, 18 ps, 2.0%. The modes nearest Γ also stand for the longer waves that the mesh misses, so their shares, and those of the lowest frequencies, depend on the mesh. The four-phonon rates are sampled at random, so the lifetime and share of a mode that is scattered mostly that way can be far off.", "It would be 77% higher without four-phonon scattering, the same with one isotope of each element, and the same by relaxation times, which treat every collision as resisting the flow. Tunnelling between modes gives 35% of it, or 0.36 W/(m K), which is left out of the shares of the heat above. Our own correction for the longest sound waves, which phono3py's mesh samples poorly, gives 10% of the conductivity. In grains of 100 nm, whose walls scatter every phonon, it is 0.97 W/(m K), or 93% as much. That includes 0.36 W/(m K) of tunnelling, which was calculated again with the walls' scattering added to the modes' widths. Of the heat in those grains, tunnelling aside, half is carried below 46 cm⁻¹ and nine tenths below 268, and the lowest three branches carry 59%. Tunnelling isn't calculated again for the mean values without four-phonon scattering and with one isotope of each element, but is held at 0.36 W/(m K).", "By the fitted force constants, the lowest optical mode at Γ is 53 cm⁻¹, with 74% of its kinetic energy on Ag and 25% on O (14% on O3); and the lowest mode of the waves that double the cell, at q = (0, 1/2, 1/2), is 32 cm⁻¹, with 64% of its kinetic energy on Ag and 30% on O (12% on O2 and 11% on O1). Under 40 cm⁻¹ the fit can be off by tens of cm⁻¹, and can hide a weak instability. A mode can be low because its atoms are heavy, so these shares needn't show which atom is held most loosely.", "At 300 K its phonons are strongly damped. Heat then also shifts their frequencies, which is left out, and can change the value by a third or more. The widths and the four-phonon share may be too high, and the conductivity too low, since the crystal has stiff bonds, with phonons up to 1505 cm⁻¹, and where such bonds swing, as in a molecular ion, this method can overstate four-phonon scattering.", "A separate calculation of its harmonic spectrum, by frozen waves, found no imaginary mode at its own wavevectors.", "The remaining notes are on the crystal's structure and ground state.", "The magnetic order is undecided, since the lowest states are too close to rank with confidence.", "The gap depends on the order: in r²SCAN+rVV10 and on the same k-points, another state, with opposed spins and no net moment, has a gap that is 0.26 eV wider."]}, "run_times": {"this_property": ["Drawing of randomly displaced supercells: 2 s on 4 vCPUs (AMD EPYC).", "r²SCAN+rVV10 single point, 82 runs (spin-polarised): from 25 s (54 atoms, 24 k-points) to 3.1 min (90 atoms, 48 k-points) on 16 vCPUs, summing to 87 min.", "PBEsol+U single point, 4 runs (18 atoms, spin-polarised): from 9 s (24 k-points, light settings) to 14 s (54 k-points) on 4 vCPUs (AMD EPYC), summing to 42 s.", "PBEsol+U search for the lowest filling of the orbitals, 2 runs (18 atoms, spin-polarised, light settings): 6 s (16 k-points) and 6 s (12 k-points) on 4 vCPUs (AMD EPYC).", "PBEsol+U relaxation, 3 runs (18 atoms, spin-polarised): from 17 s (162 k-points, 2 steps) to 30 s (90 k-points, 13 steps) on 16 vCPUs (AMD EPYC), summing to 76 s.", "PBEsol+U single point with band energies, 3 runs (18 atoms, 360 k-points, spin-polarised): from 19 s (bands at 21 k-points) to 33 s (bands at 278 k-points) on 16 vCPUs, summing to 72 s.", "phono3py and FourPhonon, phonon Boltzmann transport with three-phonon scattering and randomly sampled four-phonon processes, after a fit of force constants to given forces (18 atoms, 385 three-phonon q-points): 5.3 min on 16 vCPUs (Intel Xeon).", "Together these used 25 vCPU-hours."]}}